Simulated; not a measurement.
{"formula": "Na2CoU2(C2O4)6·4H2O", "space_group": "P-1", "property": "magnetic ground state among collinear orders", "method": {"name": "r²SCAN+U (U = 2.3 eV on Co and 1 eV on uranium)", "program": "dft", "known_error": "On oxides and halides with a U in our tests, it told rightly whether a magnet has a net moment or is an antiferromagnet in 158 of 184, missed measured ordered moments by 0.3 μB on average, and gave an order to 10 of 11 that really have none."}, "notes": ["The moments are spins alone, and a site's is that within a sphere whose radius is about 0.4 of its atom's shortest bond.", "The values with spin–orbit coupling rest on a further run, with no atom moved and the spins started along c. All the others leave it out. A small change in an actinide's spin doesn't show that the coupling matters little.", "The moments on uranium are the spins alone, without the orbital moment, which opposes the spin and is usually as large or larger. The real moments on uranium, and their order, may be quite different, or they may vanish.", "In our tests on oxides, the gap in r²SCAN with a U missed measured ones by 0.5 eV on average, and was about as often too wide as too narrow.", "With spin–orbit coupling a gap in r²SCAN+U is usually too narrow, so it needn't be nearer the real one than the gap without."], "caution": "Some of these results are doubtful; see the notes after them.", "values": {"magnetic_order": "ferromagnetic", "kind_of_order_is_decided_in_this_method": false, "net_moment_μB_per_formula_unit": 7.0, "magnetisation_T": 0.14, "site_moments_μB": {"Co": 2.65, "U": 1.75}, "with_spin_orbit": {"sizes_of_spin_moments_μB": {"Co": 2.65, "U": 1.65}, "net_spin_moment_μB_per_formula_unit": 6.81}, "without_it_on_the_same_k_points": {"sizes_of_spin_moments_μB": {"Co": 2.65, "U": 1.75}, "net_spin_moment_μB_per_formula_unit": 7.0}, "list_of_orders": [{"order": "spins opposed in none of the Co–U pairs at 5.51 Å, all at 5.81 Å, none at 6.08 Å, all of the U–U pairs at 6.37 Å and none at 7.49 Å", "energy_meV_per_magnetic_atom": -0.3}, {"order": "spins opposed in none of the Co–U pairs at 5.51 Å, none at 5.81 Å, all at 6.08 Å, half of the U–U pairs at 6.37 Å and none at 7.49 Å", "energy_meV_per_magnetic_atom": -0.3}, {"order": "spins opposed in all of the Co–U pairs at 5.51 Å, none at 5.81 Å, all at 6.08 Å, all of the U–U pairs at 6.37 Å and none at 7.49 Å", "energy_meV_per_magnetic_atom": -0.3}, {"order": "parallel spins", "energy_meV_per_magnetic_atom": 0}, {"order": "Co opposed to U (spins opposed in all of the Co–U pairs at 5.51 Å, all at 5.81 Å, all at 6.08 Å, none of the U–U pairs at 6.37 Å and none at 7.49 Å)", "energy_meV_per_magnetic_atom": 0.0}]}, "structure": {"cell": {"a": 6.458, "b": 7.827, "c": 12.785, "alpha": 76.56, "beta": 85.22, "gamma": 68.55}, "sites": [["Na", "2i", 0.2537, 0.8292, 0.2876], ["Co", "1a", 0, 0, 0], ["U", "2i", 0.2644, 0.3327, 0.3029], ["H", "2i", 0.1484, 0.1998, 0.8294], ["H", "2i", 0.2523, 0.989, 0.8186], ["H", "2i", 0.3205, 0.0512, 0.097], ["H", "2i", 0.4188, 0.8456, 0.0754], ["C", "2i", 0.0253, 0.5905, 0.4787], ["C", "2i", 0.1885, 0.7591, 0.7272], ["C", "2i", 0.1963, 0.589, 0.0597], ["C", "2i", 0.282, 0.5528, 0.7197], ["C", "2i", 0.3079, 0.3869, 0.0414], ["C", "2i", 0.4724, 0.9306, 0.4751], ["O", "2i", 0.0188, 0.1629, 0.2709], ["O", "2i", 0.0443, 0.2847, 0.4682], ["O", "2i", 0.1349, 0.5977, 0.3927], ["O", "2i", 0.1346, 0.7237, 0.9814], ["O", "2i", 0.1449, 0.4732, 0.7228], ["O", "2i", 0.1996, 0.071, 0.8702], ["O", "2i", 0.1757, 0.5992, 0.1577], ["O", "2i", 0.2848, 0.9391, 0.099], ["O", "2i", 0.3277, 0.2605, 0.1284], ["O", "2i", 0.3283, 0.8343, 0.7319], ["O", "2i", 0.3683, 0.3593, 0.9513], ["O", "2i", 0.3875, 0.9947, 0.3822], ["O", "2i", 0.4861, 0.2324, 0.4708], ["O", "2i", 0.4892, 0.4806, 0.7114]], "relaxed_in": "r²SCAN+U (U = 2.3 eV on Co and 1 eV on uranium)", "starting_structure": "a measured one from the Crystallography Open Database"}, "ground_state": {"method": "r²SCAN+U", "program": "dft", "energy_above_hull_meV_per_atom": 46}, "notes_on_the_results": {"notes": ["By their coarse meshes of k-points, the list's energies can be several meV off.", "The lowest orders that were compared lie within 1 meV per magnetic atom of each other, so in this method the crystal would order only below about 10 K, if at all, unless other pairs of spins couple more strongly.", "The magnetic order is undecided, since the lowest states are too close to rank with confidence. One of them has opposed spins and no net moment, and the values are for another.", "No state is clearly lower than this one, of those found from 18 collinear starts. The list's distances and energies, per Co or U atom, are from rougher runs with fewer k-points, on the structure relaxed from parallel spins. With the full k-points, and relaxed only where that promised a gain, the best other state lies 0.2 meV per Co or U atom lower. That is so slight that parallel spins are shown by convention. The gap depends on the order: in r²SCAN+U and on the same k-points, another state, with opposed spins and no net moment, has a gap that is 0.09 eV wider. The list leaves out further states, from −0.2 up.", "The electrons with a U may settle in several states, and this is the lowest that a search found in this cell.", "The ground state's band edges weren't searched for again with spin–orbit coupling, so its gap with that may be too wide."]}}